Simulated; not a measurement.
{"formula": "(NH4)2C2O4·H2O", "space_group": "P2_12_12", "property": "refractive index and optical absorption", "method": {"name": "r²SCAN+rVV10 by independent particles, moved to HSE06's gap, without excitons, local fields, phonons or spin–orbit coupling", "program": "dft", "known_error": "In our tests on three crystals of molecules or rare-gas atoms the refractive index was 6 to 9% too high, partly because their relaxed cells are denser than the measured ones."}, "notes": ["Local fields, which are strong in a molecule or a molecular ion, would lower the index most along its bonds, and can halve the birefringence, though they hardly changed a carbonate's.", "The onsets rest on HSE06's gap, which is too narrow in such crystals, and leave out excitons, which lower a real edge and so take back much of that error, or reverse it. In our two tests, that gap lay 0.3 and 0.4 eV above the measured edge of absorption.", "Coordinates of k are in the reciprocal axes of the conventional cell.", "The remaining notes are on the crystal's structure and ground state.", "In a crystal of molecules, the gap in r²SCAN+rVV10 was typically 35 to 45% narrower than by G₀W₀ in our tests."], "values": {"refractive_index_at_long_wavelengths": 1.55, "electronic_permittivity": 2.41, "refractive_index_at_589_nm": 1.57, "refractive_index_at_589_nm_by_polarisation": {"along a": 1.57, "along b": 1.66, "along c": 1.47}, "birefringence_at_long_wavelengths": 0.18, "birefringence_at_589_nm": 0.193, "abbe_number": 59, "onset_of_direct_absorption_at_1_per_μm_eV": 5.7, "onset_above_band_gap_eV": 0.62, "onset_of_direct_absorption_at_10_per_μm_eV": 6.57, "direct_absorption_at_589_nm_per_μm": 0, "efficiency_of_an_ideal_solar_cell_0.5_μm_thick_by_direct_absorption_percent": 0.0}, "measured": ["Measured: refractive index 1.595 (at 589 nm, greatest principal value).", "Measured: refractive index 1.547 (at 589 nm, middle principal value).", "Measured: refractive index 1.438 (at 589 nm, least principal value)."], "structure": {"cell": {"a": 7.959, "b": 10.313, "c": 3.614}, "sites": [["C", "4c", 0.0939, 0.478, 0.4308], ["H", "4c", 0.0161, 0.7348, 0.761], ["H", "4c", 0.0597, 0.8561, 0.0718], ["H", "4c", 0.0982, 0.02, 0.4806], ["H", "4c", 0.1458, 0.706, 0.1128], ["H", "4c", 0.2066, 0.8064, 0.7661], ["O", "2a", 0, 0, 0.3245], ["O", "4c", 0.1233, 0.3608, 0.5013], ["O", "4c", 0.2028, 0.5623, 0.3571], ["N", "4c", 0.1064, 0.7769, 0.9291]], "relaxed_in": "r²SCAN+rVV10", "starting_structure": "a measured one from the Crystallography Open Database"}, "ground_state": {"method": "r²SCAN+rVV10", "program": "dft", "energy_above_hull_meV_per_atom": 25, "magnetic_order": "none"}, "notes_on_the_results": {"notes": ["Every transition is moved up by 1.32 eV, which makes the least direct gap 5.08 eV, as in HSE06. That is also its band gap.", "The transition across r²SCAN+rVV10's least direct gap, at the zone-boundary point k = (0, 0, 0.5), is forbidden or nearly so: its Kane energy 2|p|²/m is under 0.01 eV. The first transition at that point whose mean Kane energy is 1 eV or more lies 1.42 eV higher.", "Direct absorption that is under 1 per μm, but can still matter in a thick piece, begins at the least direct gap of 5.08 eV.", "Some polarisation reaches 1 per μm at 5.43 eV, and each has done so by 5.88 eV. But they don't all reach it at once until 6.67 eV. By axis, it is first reached at 5.43 eV along a, 5.74 eV along b and 5.87 eV along c.", "Up to 12 eV, the mean ε₂, smoothed by 0.1 eV, has peaks of 2.4 at 7.0 eV, 2.8 at 9.7 eV and 3.6 at 10.0 eV.", "The remaining notes are on the crystal's structure and ground state.", "Its volume ends 6% smaller than in the measured structure from which it began. The calculation leaves out thermal and zero-point expansion."]}, "run_times": {"this_property": ["HSE06 single point with band energies (38 atoms, 20 k-points, bands at 8 k-points): 30 s on 16 vCPUs (AMD EPYC).", "r²SCAN+rVV10 single point with independent-particle optics (38 atoms, 60 k-points, 30-point k-mesh for the optics, 139 bands, k·p interpolation between the k-points): 23 s on 16 vCPUs (AMD EPYC).", "r²SCAN+rVV10 single point with independent-particle optics (38 atoms, 60 k-points, 1 k-point for the optics, 54 empty bands): 16 s on 16 vCPUs (AMD EPYC).", "Together these used 18 vCPU-minutes."]}}